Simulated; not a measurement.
{"formula": "LaIr2Si2", "space_group": "P4/nmm", "property": "pair of antisites", "of": {"defect": "Ir and Si on each other's sites", "charge": 0}, "method": {"name": "r²SCAN supercell, relaxed in a fixed cell", "program": "dft", "known_error": "It wasn't checked against measurement; in our tests larger cells changed it by up to 0.52 eV, and may change it by more where the two atoms aren't neighbours or leave their sites."}, "notes": ["Two nearby atoms of unlike elements, from among Ir, La and Si, were exchanged in a supercell of 50 atoms that repeats every 9.4 Å, and all atoms were relaxed in the fixed cell.", "An element's sites are numbered in the order in which the structure lists them.", "The values leave out spin–orbit coupling.", "The remaining notes are on the crystal's structure and ground state.", "A real form can lie above another if it is made at high pressure or temperature. DFT can also misrank two forms, as r²SCAN puts rutile above anatase, and hcp Co above bcc."], "structure": {"origin_choice": 2, "cell": {"a": 4.202, "c": 9.97}, "sites": [["La", "2c", 0.25, 0.25, 0.2565], ["Ir", "2a", 0.75, 0.25, 0], ["Ir", "2c", 0.25, 0.25, 0.6263], ["Si", "2b", 0.75, 0.25, 0.5], ["Si", "2c", 0.25, 0.25, 0.873]], "relaxed_in": "r²SCAN", "starting_structure": "a calculated one from the Materials Project"}, "values": {"energy_to_exchange_two_nearby_atoms_eV": 1.88}, "ground_state": {"method": "r²SCAN", "program": "dft", "energy_above_hull_meV_per_atom": 22, "magnetic_order": "none"}, "notes_on_the_results": {"notes": ["The cheapest pair that stays exchanged is Ir2–Si1 (2.45 Å), whose exchange takes 1.88 eV.", "The mean distance to the atoms that were nearest to each site goes from 2.45 to 2.45 Å with Si on Ir2's site (4 Si and 1 Ir, which end at 2.30 to 2.52 Å) and from 2.45 to 2.59 Å with Ir on Si1's site (1 Si and 3 Ir, which end at 2.30 to 2.76 Å).", "A learned potential (PET-OMat) gave DFT its first guesses, and found no other low minimum by pushing the atoms around this pair, leaving aside any in which it goes back. Also relaxed: Ir2–Si2 (2.46 Å), 0.80 eV higher; La–Si1 (5.29 Å) from its first guess, 3.18 eV higher; La–Si1 (5.29 Å) from a pushed guess, 3.23 eV higher; Ir1–La (5.35 Å), 4.07 eV higher. Part of that comparison is only on the relaxation's coarser k-points. Ir2–La (3.19 Å), La–Si1 (3.21 Å), La–Si2 (3.24 Å) and Ir1–La (3.31 Å) don't count, since on relaxing one of the two atoms goes back to its own site. Further pairs were relaxed only with that potential, which puts Ir1–Si2 (2.45 Å), Ir1–Si1 (4.98 Å), Ir2–La (3.69 Å) and La–Si2 (3.82 Å) higher, though it can misrank them.", "The remaining notes are on the crystal's structure and ground state.", "The crystal lies 22 meV per atom above another structure of this formula, a measured one (COD 1539359) in space group I4/mmm."]}, "run_times": {"this_property": ["The learned potential PET-OMat, relaxations of a supercell with an antisite pair, 2 runs (50 atoms): 48 s (4 defect positions) and 51 s (8 defect positions) on 16 vCPUs (AMD EPYC).", "r²SCAN relaxation in a fixed cell, 11 runs (50 atoms, 18 k-points): from 45 s (5 steps) to 3.3 min (25 steps) on 16 vCPUs (AMD EPYC), summing to 16 min.", "r²SCAN single point, 21 runs (50 atoms): from 53 s (18 k-points, spin-polarised) to 3.8 min (180 k-points) on 16 vCPUs (AMD EPYC), summing to 29 min.", "r²SCAN single point, 2 runs (10 atoms): 14 s (90 k-points) and 64 s (900 k-points) on 4 vCPUs (AMD EPYC).", "Together these used 13 vCPU-hours.", "Its runs, timed or not, include those on the perfect crystal."]}}